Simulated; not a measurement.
{"formula": "Tb5C2Br9", "space_group": "P2_1/c", "property": "Bader charges", "method": {"name": "r²SCAN+rVV10, with Bader's analysis of the density", "program": "our DFT code", "known_error": "In our tests on ten compounds of lanthanides with 4f in the core, our DFT code's charge on the lanthanide was 0.03 to 0.08 e higher than VASP's, and no other element's differed by more."}, "notes": ["Sites are numbered by element in the order of the structure's list, and are given only where an element's atoms differ by 0.05 e or more.", "A Bader charge is not an oxidation state: in a salt it's usually smaller, and in an alloy it also counts how the atoms share the space.", "Our own script averages the atoms' charges, and gives any maximum of the density on a bond between two like atoms of a non-metal or metalloid to those atoms.", "The remaining notes are on the crystal's structure and ground state.", "Tb is calculated as trivalent, with its 4f electrons held in the core, so their moment and levels are left out. Its PAW file is pslibrary's, regenerated with an added f projector that was set by agreement with VASP."], "caution": "The crystal's structure or ground state is in some doubt; see the notes after the results.", "structure": {"cell": {"a": 9.726, "b": 16.346, "c": 13.259, "beta": 120.89}, "sites": [["Tb", "4e", 0.0018, 0.0552, 0.237], ["Tb", "4e", 0.0105, 0.1642, 0.7235], ["Tb", "4e", 0.1653, 0.5443, 0.0372], ["Tb", "4e", 0.2246, 0.1855, 0.5554], ["Tb", "4e", 0.367, 0.0569, 0.8145], ["C", "4e", 0.072, 0.031, 0.6703], ["C", "4e", 0.1314, 0.0882, 0.6205], ["Br", "4e", 0.0849, 0.6965, 0.1682], ["Br", "4e", 0.0951, 0.5704, 0.6476], ["Br", "4e", 0.1054, 0.1915, 0.1419], ["Br", "4e", 0.2905, 0.6782, 0.9678], ["Br", "4e", 0.311, 0.1829, 0.9405], ["Br", "4e", 0.3142, 0.065, 0.4435], ["Br", "4e", 0.3148, 0.5594, 0.4601], ["Br", "4e", 0.479, 0.5679, 0.2398], ["Br", "4e", 0.4792, 0.6811, 0.7439]], "relaxed_in": "r²SCAN+rVV10", "starting_structure": "a measured one from the Crystallography Open Database"}, "values": {"mean_charges_e": {"Tb": 1.85, "C": -1.46, "Br": -0.7}, "charges_of_unlike_sites_e": {"Tb1": 1.88, "Tb2": 1.85, "Tb3": 1.82, "Tb4": 1.87, "Tb5": 1.86, "Br1": -0.75, "Br2": -0.68, "Br3": -0.74, "Br4": -0.68, "Br5": -0.73, "Br6": -0.7, "Br7": -0.72, "Br8": -0.68, "Br9": -0.68}, "mean_basin_volumes_Å3": {"Tb": 16.6, "C": 14.9, "Br": 37.4}}, "ground_state": {"method": "r²SCAN+rVV10", "program": "our DFT code", "energy_above_hull_meV_per_atom": 0, "magnetic_order_without_4f_moments": "none"}, "notes_on_the_results": {"notes": ["The remaining notes are on the crystal's structure and ground state.", "At its size, the gap in r²SCAN+rVV10 is typically 20 to 40% too narrow, by our tests, and can be under half the real one."]}, "run_times": {"this_property": ["Our DFT code, r²SCAN+rVV10 single point with Bader charges (64 atoms, 24 k-points): 2.0 min on 16 vCPUs (Intel Xeon)."]}}